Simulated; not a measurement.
{"formula": "Sc5As4Se", "space_group": "Immm", "property": "relaxed structure and formation energy", "method": {"name": "r²SCAN", "program": "dft", "known_error": "On compounds other than oxides and halides in our tests, it missed measured formation enthalpies by 0.06 eV per atom and volumes by 1.6% on average. Its competing phases and elements may have used any of our builds. Put on one zero, their energies agreed within 0.13 meV per atom in nine of ten, but about one magnetic run in fifty ended in another state."}, "notes": ["A learned potential took the relaxation's first steps, and DFT finished it. No distortion of lower symmetry was looked for, except any that an order of spins or orbitals brings, so the crystal may be unstable against one.", "The hull is built from a list of measured and predicted phases of these elements, in the same method. Most of those were relaxed by a learned potential and then loosely by DFT, which in a few left the potential's cell as it was.", "In our tests the cohesive energies of 22 transition metals missed by 0.4 eV per atom on average, and a compound carries its elements' errors in proportion.", "The states at the Fermi level are averaged over about 0.1 eV.", "A label such as Sc1 counts that element's sites, in the structure's order.", "The formation energy is relative to hcp Sc (ferromagnetic in r²SCAN, unlike the real metal; the moments lower that metal by about 40 meV per Sc atom), black As (not its usual form) and trigonal Se."], "structure": {"cell": {"a": 3.871, "b": 5.467, "c": 19.35}, "sites": [["Sc", "2a", 0, 0, 0], ["Sc", "4i", 0, 0, 0.1993], ["Sc", "4i", 0, 0, 0.395], ["As", "4j", 0.5, 0, 0.0991], ["As", "4j", 0.5, 0, 0.2995], ["Se", "2d", 0.5, 0, 0.5]], "relaxed_in": "r²SCAN", "before_relaxation": {"source": "a calculated one from the Alexandria database", "space_group": "Immm", "cell": {"a": 3.879, "b": 5.481, "c": 19.413}, "sites": [["Sc", "2a", 0, 0, 0], ["Sc", "4i", 0, 0, 0.1993], ["Sc", "4i", 0, 0, 0.3951], ["As", "4j", 0.5, 0, 0.0991], ["As", "4j", 0.5, 0, 0.2994], ["Se", "2d", 0.5, 0, 0.5]]}}, "values": {"formation_energy_eV_per_atom": -1.681, "energy_above_hull_meV_per_atom": 3, "cohesive_energy_eV_per_atom": 5.1, "band_gap_eV": 0.0, "states_at_fermi_level_per_eV_per_atom": 0.2, "unenhanced_sommerfeld_coefficient_mJ_per_K2_per_mol_of_atoms": 0.48, "density_g_per_cm3": 4.89, "volume_Å3_per_atom": 20.47, "magnetic_order": "none", "dimensions_of_bonding": 3, "is_polar": false, "nearest_neighbours_Å": {"Sc–As": 2.68, "Sc–Se": 2.73}, "neighbours": {"Sc1": "4 As at 2.72 Å and 2 Se at 2.73 Å [ScAs₄Se₂ octahedron]", "Sc2": "6 As (2 at 2.73 and 4 at 2.74 Å) [ScAs₆ octahedron]", "Sc3": "4 As (2 at 2.68 and 2 at 2.74 Å) and 2 Se at 2.81 Å [ScAs₄Se₂ octahedron]", "As1": "6 Sc (2 at 2.72 and 4 at 2.74 Å)", "As2": "6 Sc (2 at 2.68, 2 at 2.73 and 2 at 2.74 Å)", "Se": "6 Sc (2 at 2.73 and 4 at 2.81 Å)"}, "shortest_distances_of_other_pairs_Å": {"Sc–Sc": 3.79}, "lowest_mixture_of_other_formulas": [{"formula": "Sc6As5Se", "space_group": "C2/m", "share_of_atoms": 0.8, "formation_energy_eV_per_atom": -1.673, "structure_is_from": "Alexandria"}, {"formula": "Sc3As2Se", "space_group": "Immm", "share_of_atoms": 0.2, "formation_energy_eV_per_atom": -1.724, "structure_is_from": "OQMD"}], "energy_above_that_mixture_meV_per_atom": 3}, "notes_on_the_results": {"notes": ["Through their 4 As and 2 Se, Sc1 and Sc3 each share edges with 12 Sc, and corners with 6 Sc (Sc–As/Se–Sc 175 to 180°). Through its 6 As, Sc2 shares edges with 12 Sc, and corners with 6 Sc (Sc–As–Sc 179 to 180°).", "Another structure of this formula, one built by analogy with a form of Sc₅P₄Se, in space group I4/m, lies 4 meV per atom below the crystal, which counts as a tie, and has nearly the same volume.", "The relaxed crystal is itself among the listed phases, one from Alexandria.", "No lower state came from starting with parallel spins."]}, "run_times": {"relaxation_and_ground_state": ["The learned potential PET-MAD, first guess at the structure, which DFT may not use (10 atoms): 8 s on 4 vCPUs (AMD EPYC).", "r²SCAN single point, 5 runs (10 atoms): from 10 s (160 k-points, light settings) to 22 s (480 k-points) on 4 vCPUs (AMD EPYC), summing to 74 s.", "r²SCAN relaxation (10 atoms, 240 k-points, 4 steps): 16 s on 16 vCPUs (AMD EPYC).", "r²SCAN single point with band energies (10 atoms, 240 k-points, bands at 216 k-points): 15 s on 16 vCPUs (AMD EPYC).", "Together these used 14 vCPU-minutes."]}}